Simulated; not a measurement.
{"series": "Core levels of the products of the adsorption of compounds of Mo on Si₀.₅Ge₀.₅(100), with OH on each dimer's Si and H on its Ge, on alternate sides of the row", "what_changes": "the ligands", "about": "These values are gathered from the members' own records, and the series may have further members that aren't given here. A pair of members is compared in the methods that have both. The methods disagree on it if two put it in opposite orders, each by more than any stated margin, and it's otherwise too close to tell if one is within that margin. Signs are counted likewise. A percentage is null where the mean size is within the margin. Agreement between methods doesn't show that they're right.", "quantities": [{"quantity": "Mo 3d5/2 binding energy from the clean face's vacuum level, in eV", "methods_and_checks": ["Plane-wave PAW DFT in VASP 6.6.1, as the difference of total energies with and without a core hole, corrected on a surface for the hole's periodic images. Each functional takes the same structure, which r²SCAN+rVV10 in our DFT code relaxed, mostly from a learned potential's proposal. Each element's binding energies are tied to one measured line, so the functionals' agreement on their size shows little, and it's their changes between members that test them. The runs have a frozen core, and on our test molecules r²SCAN's 2p shifts of Al, Si, P and S were on average 6 to 7% larger than all-electron PySCF's, by up to 0.6 eV, and some metals' were off by as large a share or more. A small shift whose initial- and final-state parts nearly cancel can be off by a larger one. A member with unlike atoms of an element gives the sort that its note names. Unless the quantity names an element, that atom can be of another element from one member to the next, as the one that binds comes first. Outside metals each face has its own zero, its vacuum level, so a change of binding energy between faces includes that of their potentials, and spectra wouldn't show it as it stands. Members can differ in their site and coverage, and their own records have the known errors."], "members": [{"member": "MoO2Cl2", "note": "3d5/2 of Mo in Cl2HMoO2, bonded to 2 O, H and 2 Cl, and to Ge of the surface; its own record has a doubt; its sort is unchecked against measurements. Its energy was slow to settle, probably as electrons drifted into a level that the hole pulls down, so every functional's value may include some or all of that transfer.", "r²SCAN": 234.53, "HSE06": 234.97, "PBEsol": 234.2}, {"member": "MoF6", "note": "3d5/2 of Mo in F6Mo, bonded to 6 F, and to Ge of the surface; its own record has a doubt; its sort is unchecked against measurements. Its energy was slow to settle, probably as electrons drifted into a level that the hole pulls down, so every functional's value may include some or all of that transfer.", "r²SCAN": 236.06, "HSE06": 236.95, "PBEsol": 235.59}], "agreement": {"margin": 0.1, "all methods": {"on_each_member's_sign": {"agree": 2, "disagree": 0}, "on_each_pair's_order": {"agree": 1, "disagree": 0}}, "HSE06 against r²SCAN": {"on_each_member's_sign": {"agree": 2, "disagree": 0}, "on_each_pair's_order": {"agree": 1, "disagree": 0}, "mean_difference": 0.665, "mean_absolute_difference_as_percent_of_the_mean_size": 0.3, "mean_absolute_difference_in_changes_between_members_as_percent_of_their_mean_size": 29.4}, "PBEsol against r²SCAN": {"on_each_member's_sign": {"agree": 2, "disagree": 0}, "on_each_pair's_order": {"agree": 1, "disagree": 0}, "mean_difference": -0.4, "mean_absolute_difference_as_percent_of_the_mean_size": 0.2, "mean_absolute_difference_in_changes_between_members_as_percent_of_their_mean_size": 9.2}}}, {"quantity": "shift of the named atom's line from the free molecule's, in eV", "methods_and_checks": ["Plane-wave PAW DFT in VASP 6.6.1, as the difference of total energies with and without a core hole, corrected on a surface for the hole's periodic images. Each functional takes the same structure, which r²SCAN+rVV10 in our DFT code relaxed, mostly from a learned potential's proposal. Each element's binding energies are tied to one measured line, so the functionals' agreement on their size shows little, and it's their changes between members that test them. The runs have a frozen core, and on our test molecules r²SCAN's 2p shifts of Al, Si, P and S were on average 6 to 7% larger than all-electron PySCF's, by up to 0.6 eV, and some metals' were off by as large a share or more. A small shift whose initial- and final-state parts nearly cancel can be off by a larger one. A member with unlike atoms of an element gives the sort that its note names. Unless the quantity names an element, that atom can be of another element from one member to the next, as the one that binds comes first. Outside metals each face has its own zero, its vacuum level, so a change of binding energy between faces includes that of their potentials, and spectra wouldn't show it as it stands. Members can differ in their site and coverage, and their own records have the known errors."], "members": [{"member": "MoO2Cl2", "note": "3d5/2 of Mo in Cl2HMoO2, bonded to 2 O, H and 2 Cl, and to Ge of the surface; counted from free MoO2Cl2's Mo bonded to 2 O and 2 Cl; its own record has a doubt; its sort is unchecked against measurements. Its energy was slow to settle, probably as electrons drifted into a level that the hole pulls down, so every functional's value may include some or all of that transfer.", "r²SCAN": -5.08, "HSE06": -5.3, "PBEsol": -4.94}, {"member": "MoF6", "note": "3d5/2 of Mo in F6Mo, bonded to 6 F, and to Ge of the surface; counted from free MoF6's Mo bonded to 6 F; its own record has a doubt; its sort is unchecked against measurements. Its energy was slow to settle, probably as electrons drifted into a level that the hole pulls down, so every functional's value may include some or all of that transfer.", "r²SCAN": -7.61, "HSE06": -7.88, "PBEsol": -7.32}], "agreement": {"margin": 0.1, "all methods": {"on_each_member's_sign": {"agree": 2, "disagree": 0}, "on_each_pair's_order": {"agree": 1, "disagree": 0}}, "HSE06 against r²SCAN": {"on_each_member's_sign": {"agree": 2, "disagree": 0}, "on_each_pair's_order": {"agree": 1, "disagree": 0}, "mean_difference": -0.245, "mean_absolute_difference_as_percent_of_the_mean_size": 3.9, "mean_absolute_difference_in_changes_between_members_as_percent_of_their_mean_size": 2.0}, "PBEsol against r²SCAN": {"on_each_member's_sign": {"agree": 2, "disagree": 0}, "on_each_pair's_order": {"agree": 1, "disagree": 0}, "mean_difference": 0.215, "mean_absolute_difference_as_percent_of_the_mean_size": 3.4, "mean_absolute_difference_in_changes_between_members_as_percent_of_their_mean_size": 5.9}}}, {"quantity": "shift from the substrate's own line, of a surface atom that the species has changed, in eV", "methods_and_checks": ["Plane-wave PAW DFT in VASP 6.6.1, as the difference of total energies with and without a core hole, corrected on a surface for the hole's periodic images. Each functional takes the same structure, which r²SCAN+rVV10 in our DFT code relaxed, mostly from a learned potential's proposal. Each element's binding energies are tied to one measured line, so the functionals' agreement on their size shows little, and it's their changes between members that test them. The runs have a frozen core, and on our test molecules r²SCAN's 2p shifts of Al, Si, P and S were on average 6 to 7% larger than all-electron PySCF's, by up to 0.6 eV, and some metals' were off by as large a share or more. A small shift whose initial- and final-state parts nearly cancel can be off by a larger one. A member with unlike atoms of an element gives the sort that its note names. Unless the quantity names an element, that atom can be of another element from one member to the next, as the one that binds comes first. Outside metals each face has its own zero, its vacuum level, so a change of binding energy between faces includes that of their potentials, and spectra wouldn't show it as it stands. Members can differ in their site and coverage, and their own records have the known errors."], "members": [{"member": "MoO2Cl2", "note": "3d5/2 of surface Ge bonded to 2 Si and Ge, and to O of the species; its sort is unchecked against measurements", "r²SCAN": 0.76, "HSE06": 0.81, "PBEsol": 0.68}, {"member": "MoF6", "note": "3d5/2 of surface Ge bonded to H, Si and Ge, and to Mo of the species; its own record has a doubt; its sort is unchecked against measurements. Its energy was slow to settle, probably as electrons drifted into a level that the hole pulls down, so every functional's value may include some or all of that transfer.", "HSE06": 0.32, "PBEsol": -0.01}]}]}